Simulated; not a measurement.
{"formula": "CaLaAl", "space_group": "P6_3/mmc", "property": "relaxed structure and formation energy", "method": {"name": "r²SCAN", "program": "dft", "known_error": "On alloys and other crystals with few anions or none in our tests, it missed measured formation enthalpies by 0.05 eV per atom and volumes by 1.5% on average. Its competing phases and elements may have used one too. Put on one zero, their energies agreed within 0.13 meV per atom in nine of ten, but about one magnetic run in fifty ended in another state."}, "notes": ["A learned potential took the relaxation's first steps, and DFT finished it. No distortion of lower symmetry was looked for, except any that an order of spins or orbitals brings, so the crystal may be unstable against one.", "The hull is built from a list of measured and predicted phases of these elements, in the same method. Most of those were relaxed by a learned potential and then loosely by DFT, which in a few left the potential's cell as it was.", "The formation energy is relative to fcc Ca, double hcp La and fcc Al.", "Our list of phases has no other structure of this formula, so none was compared."], "caution": "Some of these results are doubtful; see the notes after them.", "structure": {"cell": {"a": 5.475, "c": 6.985}, "sites": [["Ca", "2a", 0, 0, 0], ["La", "2c", "1/3", "2/3", 0.25], ["Al", "2d", "1/3", "2/3", 0.75]], "relaxed_in": "r²SCAN", "before_relaxation": {"source": "a calculated one from the Open Quantum Materials Database", "space_group": "P6_3/mmc", "cell": {"a": 5.47, "c": 6.943}, "sites": [["Ca", "2a", 0, 0, 0], ["La", "2c", "1/3", "2/3", 0.25], ["Al", "2d", "1/3", "2/3", 0.75]]}}, "values": {"formation_energy_eV_per_atom": -0.329, "energy_above_hull_meV_per_atom": 0, "cohesive_energy_eV_per_atom": 3.53, "band_gap_eV": 0.0, "states_at_fermi_level_per_eV_per_atom": 0.19, "unenhanced_sommerfeld_coefficient_mJ_per_K2_per_mol_of_atoms": 0.44, "density_g_per_cm3": 3.77, "volume_Å3_per_atom": 30.22, "magnetic_order": "none", "dimensions_of_bonding": 3, "is_polar": false, "nearest_neighbours_Å": {"La–Al": 3.16, "Ca–Ca": 3.49}, "neighbours": {"Ca": "2 Ca at 3.49 Å, 6 La at 3.61 Å and 6 Al at 3.61 Å", "La": "5 Al (3 at 3.16 and 2 at 3.49 Å) and 6 Ca at 3.61 Å", "Al": "5 La (3 at 3.16 and 2 at 3.49 Å) and 6 Ca at 3.61 Å"}, "lowest_mixture_of_other_formulas": [{"formula": "LaAl", "space_group": "Cmcm", "share_of_atoms": 0.667, "formation_energy_eV_per_atom": -0.466, "structure_is_from": "the Materials Project"}, {"formula": "Ca", "share_of_atoms": 0.333}], "energy_above_that_mixture_meV_per_atom": -18}, "notes_on_the_results": {"notes": ["The states at the Fermi level are averaged over about 0.1 eV. Its bands overlap so little that this average may be what gives it most of them, so they and the Sommerfeld coefficient are only rough.", "The relaxed crystal is itself among the listed phases, one from OQMD.", "No lower state came from starting with parallel spins.", "It has no gap, as the valence and conduction bands overlap, by at least 0.14 eV.", "Its bands, in r²SCAN, touch or overlap only slightly, and that functional can close a real gap."]}, "run_times": {"relaxation_and_ground_state": ["The learned potential PET-MAD, first guess at the structure, which DFT may not use (6 atoms): 12 s on 4 vCPUs (AMD EPYC).", "r²SCAN single point, 5 runs (6 atoms): from 6 s (245 k-points, light settings) to 13 s (245 k-points, spin-polarised, light settings) on 4 vCPUs (AMD EPYC), summing to 55 s.", "r²SCAN relaxation (6 atoms, 294 k-points, 5 steps): 14 s on 4 vCPUs (AMD EPYC).", "r²SCAN single point with band energies, 3 runs (6 atoms, 294 k-points): from 9 s (bands at 32 k-points) to 16 s (bands at 114 k-points) on 4 vCPUs (AMD EPYC), summing to 35 s.", "r²SCAN single point with band energies (6 atoms, 294 k-points, bands at 347 k-points): 11 s on 16 vCPUs (AMD EPYC).", "Together these used 11 vCPU-minutes."]}}